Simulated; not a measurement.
{"formula": "NH4BPO4F", "space_group": "P2_13", "property": "vacancy", "of": {"defect": "P vacancy", "charge": 0}, "method": {"name": "r²SCAN supercell, relaxed in a fixed cell", "program": "dft", "known_error": "In 25 pure metals the vacancy's energy was 0.3 eV from the measured one on average and up to 1.1 eV off, and five vacancies other than O's in compounds with a gap were 0.2 to 1.1 eV too low; no alloy or metallic compound was checked, and of magnetic compounds only two oxides, whose O vacancies were 0.3 and 0.9 eV too high."}, "notes": ["Only the neutral defect was calculated, though in a crystal with a gap a charged one may cost less.", "The remaining notes are on the crystal's structure and ground state.", "The gap in r²SCAN is typically 20 to 30% too narrow, by our tests."], "values": {"formation_energy_with_its_atom_put_in_its_element_eV": null, "element_as": null, "change_of_net_moment_muB": null}, "structure": {"cell": {"a": 7.619}, "sites": [["N", "4a", 0.1187, 0.1187, 0.1187], ["H", "4a", 0.1959, 0.1959, 0.1959], ["H", "12b", -0.0104, 0.151, 0.1424], ["B", "4a", 0.3828, 0.3828, 0.3828], ["P", "4a", 0.8524, 0.8524, 0.8524], ["O", "4a", 0.7391, 0.7391, 0.7391], ["O", "12b", 0.0475, 0.7949, 0.8643], ["F", "4a", 0.4888, 0.4888, 0.4888]], "relaxed_in": "r²SCAN", "starting_structure": "a measured one from the Crystallography Open Database"}, "ground_state": {"method": "r²SCAN", "program": "dft", "energy_above_hull_meV_per_atom": 0, "magnetic_order": "none"}, "notes_on_the_results": {"notes": ["Its energy isn't settled. Of the 34 atoms over 5.3 Å away, it moves 2 by more than the 0.5 Å that is allowed. The largest such move is H's 0.55 Å, so the supercell may be too small for it, or the crystal unstable. In a supercell of 96 atoms that repeats every 10.8 Å, the calculation gave 11.29 eV for the vacancy, against black P (space group Cmce; measured enthalpies usually start from red P or else from white P, which lies higher). The cell's net moment changed by 1.00 μB. A lone vacancy's energy in this crystal may be very different, so nothing here counts as a value. A learned potential (PET-OMat) gave DFT its first guess. Five further starting structures for DFT had a new bond or two between the vacancy's anions, or one anion moved into the empty site. One of the first kind gave the lowest form."]}, "run_times": {"this_property": ["The learned potential PET-OMat, relaxations of a supercell with a vacancy (95 atoms, 1 defect position): 8.0 min on 16 vCPUs (AMD EPYC).", "r²SCAN relaxation in a fixed cell, 15 runs (2×2×2 k-mesh): from 26 s (95 atoms, spin-polarised, 5 steps) to 2.4 min (95 atoms, spin-polarised, 21 steps) on 16 vCPUs (AMD EPYC), summing to 14 min.", "r²SCAN single point, 16 runs (95 atoms, spin-polarised): from 11 s (2×2×2 k-mesh) to 49 s (16 k-points) on 16 vCPUs (AMD EPYC), summing to 7.0 min.", "r²SCAN single point, 2 runs (48 atoms): 11 s (16 k-points) and 13 s (32 k-points) on 4 vCPUs (AMD EPYC).", "Together these used 7.8 vCPU-hours.", "Its runs, timed or not, include those on the perfect crystal, but not any shared ones behind its element's energy."]}}